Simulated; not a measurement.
{"formula": "Sr2Ir3PtSi4", "space_group": "P-4m2", "property": "Bader charges", "method": {"name": "r²SCAN, with Bader's analysis of the density", "program": "our DFT code", "known_error": "In our tests on over 100 crystals, our DFT code's and VASP's mean charges of an element differed by 0.01 e in the median, and by about 0.3 e at most, in perchlorates, where our DFT code's match a calculation with all the electrons."}, "notes": ["Sites are numbered by element in the order of the structure's list, and are given only where an element's atoms differ by 0.05 e or more.", "A Bader charge is not an oxidation state: in a salt it's usually smaller, and in an alloy it also counts how the atoms share the space.", "Our own script averages the atoms' charges, and gives any maximum of the density on a bond between two like atoms of a non-metal or metalloid to those atoms.", "Electrons between the atoms, as in an electride, count as an atom's unless the density has a maximum there.", "The values leave out spin–orbit coupling."], "structure": {"cell": {"a": 4.157, "c": 10.254}, "sites": [["Sr", "2g", 0, 0.5, 0.2545], ["Ir", "1a", 0, 0, 0], ["Ir", "2g", 0, 0.5, 0.6234], ["Pt", "1b", 0.5, 0.5, 0], ["Si", "1c", 0.5, 0.5, 0.5], ["Si", "1d", 0, 0, 0.5], ["Si", "2g", 0, 0.5, 0.8696]], "relaxed_in": "r²SCAN", "starting_structure": "a calculated one from the Alexandria database"}, "values": {"mean_charges_e": {"Sr": 1.38, "Ir": -1.72, "Pt": -1.19, "Si": 0.9}, "charges_of_unlike_sites_e": {"Ir1": -1.19, "Ir2": -1.98, "Si1": 1.07, "Si2": 1.07, "Si3": 0.72}, "mean_basin_volumes_Å3": {"Sr": 16.2, "Ir": 24.5, "Pt": 22.1, "Si": 12.3}}, "ground_state": {"method": "r²SCAN", "program": "our DFT code", "energy_above_hull_meV_per_atom": 98, "magnetic_order": "none"}, "notes_on_the_results": {"notes": ["The remaining notes are on the crystal's structure and ground state.", "Spin–orbit coupling takes the ground state's density of states at the Fermi level from 0.53 to 0.41 per eV per atom."]}, "run_times": {"this_property": ["Our DFT code, r²SCAN single point with Bader charges (10 atoms, 486 k-points): 46 s on 4 vCPUs (AMD EPYC)."]}}